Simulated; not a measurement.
{"formula": "C16H11N3", "space_group": "P-1", "property": "band gap", "method": {"name": "HSE06, without phonons or spin–orbit coupling, but for the values that name the coupling", "program": "dft", "known_error": ""}, "notes": ["HSE06's band edges were sought on its k-mesh, at points where the ground state's bands lie at or near their edges, and where its own levels pointed to a narrower gap. So a place that symmetry doesn't fix is usually taken from those bands, and is only rough.", "Coordinates of k are in the reciprocal axes of the conventional cell."], "structure": {"cell": {"a": 6.925, "b": 9.443, "c": 9.881, "alpha": 112.56, "beta": 91.21, "gamma": 91.01}, "sites": [["C", "2i", -0.0018, 0.2115, 0.0227], ["C", "2i", 0.0382, 0.2966, 0.9385], ["C", "2i", 0.1074, 0.3352, 0.5734], ["C", "2i", 0.1429, 0.1852, 0.1092], ["C", "2i", 0.1428, 0.4915, 0.6411], ["C", "2i", 0.2246, 0.3561, 0.9418], ["C", "2i", 0.2271, 0.0755, 0.4604], ["C", "2i", 0.2624, 0.2353, 0.5396], ["C", "2i", 0.3058, 0.9349, 0.7389], ["C", "2i", 0.3304, 0.2438, 0.1123], ["C", "2i", 0.3324, 0.5497, 0.6742], ["C", "2i", 0.3699, 0.33, 0.0275], ["C", "2i", 0.452, 0.2934, 0.5782], ["C", "2i", 0.4827, 0.9462, 0.8143], ["C", "2i", 0.4834, 0.1997, 0.1913], ["C", "2i", 0.4869, 0.4502, 0.6441], ["H", "2i", 0.0384, 0.7109, 0.457], ["H", "2i", 0.0735, 0.6852, 0.1311], ["H", "2i", 0.0256, 0.5708, 0.6664], ["H", "2i", 0.1104, 0.1195, 0.1753], ["H", "2i", 0.146, 0.8357, 0.9784], ["H", "2i", 0.2269, 1.0239, 0.7205], ["H", "2i", 0.2568, 0.4209, 0.8748], ["H", "2i", 0.3659, 0.505, 0.3324], ["H", "2i", 0.4284, 0.7839, 0.4468], ["H", "2i", 0.4278, 0.9529, 0.1298], ["H", "2i", 0.484, 0.6273, 0.9741], ["N", "2i", 0.1981, 0.9459, 0.3933], ["N", "2i", 0.2334, 0.7927, 0.6868], ["N", "2i", 0.3626, 0.71, 0.7298]], "relaxed_in": "r²SCAN+rVV10", "starting_structure": "a measured one from the Crystallography Open Database"}, "values": {"band_gap_eV": 3.88, "gap_type": "indirect, but nearly direct", "valence_top_at": "zone-boundary point k = (0, 0.5, 0)", "conduction_bottom_at": "near k = (0.21, 0.14, 0.13)", "least_direct_gap_eV": 3.9, "least_direct_gap_at": "near k = (0.16, 0.18, 0.07)", "band_gap_with_spin_orbit_eV": 3.88}, "ground_state": {"method": "r²SCAN+rVV10", "program": "dft", "energy_above_hull_meV_per_atom": 249, "band_gap_eV": 3.17, "magnetic_order": "none"}, "notes_on_the_results": {"notes": ["Spin–orbit coupling doesn't change the gap in r²SCAN on this structure, and so is taken not to change HSE06's.", "The remaining notes are on the crystal's structure and ground state.", "Its volume ends 9% smaller than in the measured structure from which it began. The calculation leaves out thermal and zero-point expansion."]}, "run_times": {"this_property": ["HSE06 single point with band energies (60 atoms, 12 k-points, bands at 8 k-points): 64 s on 16 vCPUs (Intel Xeon).", "r²SCAN single point, 2 runs (60 atoms): 12 s (24 k-points) and 27 s (72 k-points) on 16 vCPUs (Intel Xeon).", "r²SCAN single point with band energies, 2 runs (60 atoms, 24 k-points): 29 s (bands at 23 k-points) and 32 s (bands at 78 k-points) on 16 vCPUs (Intel Xeon).", "r²SCAN+SOC single point with band energies (60 atoms, 24 k-points, with a search for the band edges over many further k-points): 20 s on 16 vCPUs (AMD EPYC).", "Together these used 49 vCPU-minutes.", "Of these, the runs added for a study of the band edges with spin–orbit coupling (methods run: r²SCAN, r²SCAN+SOC) used 32 vCPU-minutes.", "A calculation may also rest on runs that weren't added for it."]}}